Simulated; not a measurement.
{"step": "CH2CHC* → CHCHC* + H*", "face": "Ru(10-11)", "about": "Part of a network of reactions for the thermal atomic layer deposition of Ru on itself. The slab was cut from the crystal at rev-vdW-DF2's lattice (a = 2.711, c = 4.276 Å), and is 6.5 Å thick, with its lowest 50% of atoms held. In rev-vdW-DF2 its surface energy is 10% above that of the lowest face that was tried, (0001). In rev-vdW-DF2's tests of this slab with Cl, CO and an adatom, a finer k-mesh than the energies' moved an energy of adsorption by up to 0.02 eV (1.0%), a wider cell (where the site was the same) by 0.008 eV (0.4%), and more held layers by 0.09 eV (4.8%), where the percentages are of those energies' mean size.", "method": "Plane-wave PAW DFT in our DFT code. rev-vdW-DF2 made the structures and vibrations, from starts that learned potentials proposed, and r²SCAN+rVV10, optB88-vdW and RPBE are single points on those structures. optB88-vdW is close kin to rev-vdW-DF2, so their agreement shows little, and RPBE has no dispersion, so it binds large fragments too weakly. A star marks what is adsorbed. Each fragment is alone in its cell on a clean face, where a film that grows is crowded and rough. Energies are electronic, with no zero-point energy unless they say so. The slab is Ru56, with its lowest 28 atoms held, in a cell of 0.93 nm² by 22.5 Å, with a dipole correction. Its k-mesh is 2×2 shifted for structures and 3×3 for energies, which are extrapolated from a Gaussian smearing of 0.2 eV. Each energy had a search for lower electronic states. rev-vdW-DF2's also tested for a magnet, and the other methods have spin only where it found one. Wavenumbers are with the slab held still, so by the reduced mass the stretch of a bond to one of its atoms is too low, by up to about half where that atom is much the lighter. Reactants and products are each at their lowest found, and apart, from runs that aren't among those timed here. Atoms count as bonded within 1.22 times the sum of their covalent radii plus 0.1 Å, and hollows of different stacking aren't told apart.", "search": "The learned potential PET-MAD began 18 scans and 40 guesses with the bonds half made, and refined the lowest, which it also tried at 24 other places. Another learned potential climbed from 32 copies of the lowest tops. DFT tried 3 of the lowest paths, and a lower one may exist. Moves between sites and conformers are taken to be faster than the step. One calculator jumped between all these structures, which is the likely cause of any warning on its trajectory's energy.", "known_errors": ["Against 15 barriers of small molecules on Ru, Rh, Ir and NiAl, derived from measurements (three are those of functionals that match molecular beams, one of them RPBE), the mean absolute error was 0.41 eV (46% of the mean size) in rev-vdW-DF2, 0.50 (55%) in r²SCAN+rVV10, 0.35 (39%) in optB88-vdW and 0.16 (18%) in RPBE. On average rev-vdW-DF2 put the 7 from the gas 0.56 eV (77%) too low, the 5 splittings on the surface 0.29 eV (31%) too low and the 3 recombinations 0.28 eV (22%) too high. In rev-vdW-DF2, 29 differences between them of over 0.2 eV (0.87 on average) were 58% off, and 86% had the right sign. So rev-vdW-DF2 missed our pass mark (0.2 eV and 25%, with differences under 50% off and 85% right in sign). RPBE met it. Trends between faces are barely tested. No measured case had a halogen, a precursor or a large ligand, or was on Mo or a silicide.", "A random 162 steps were searched again on PET-MAD alone, about three times as hard and from another seed. In rev-vdW-DF2 its top was over 0.1 eV lower (about 14% of a typical barrier) in 24, and that much higher in 11. Only 10 of the lower ones were converged saddles that lead to the products, and those were at most 0.5 eV lower.", "As a test of the program alone, VASP made r²SCAN+rVV10 single points on the same structures for 1099 steps of smaller fragments without spin. Its barriers differed from our DFT code's by a mean 0.004 eV (0.6% of their mean size), and by at most 0.03."], "outcome": "The top is a saddle that was converged on DFT's forces, with a negative curvature along its mode. DFT relaxations from its two sides gave the structures before and after it. Those could stop at 0.05 eV/Å, so either may be a shelf and no true minimum.", "top_above_the_reactants_eV": {"rev-vdW-DF2": 0.32, "r²SCAN+rVV10": 0.34, "optB88-vdW": 0.37, "RPBE": 0.35, "range": "0.05 eV, 14% of their mean size (0.05 eV without RPBE)"}, "reaction_energy_eV": {"rev-vdW-DF2": -0.39, "r²SCAN+rVV10": -0.46, "optB88-vdW": -0.28, "RPBE": -0.31, "range": "0.18 eV, 50% of their mean size (0.18 eV without RPBE)", "signs": "agree"}, "rates": {"about": "By transition-state theory, at kT/h over the highest in free energy of the top and the two sides, with no tunnelling, diffusion or count of equivalent paths. Where two fragments meet, a constant is per site, and is to be multiplied by both coverages. The adsorbate's atoms vibrate harmonically on a rigid slab, with imaginary modes and those under 50 cm⁻¹ raised to that, which understates the entropy of what is loosely bound.", "°C": [200, 300, 400], "forward": {"rev-vdW-DF2_zero_point_change_to_the_top_eV": -0.13, "rev-vdW-DF2_prefactor_over_the_top_at_300_°C_per_s": "6.9e+12", "log10_rate_constant_per_s": {"rev-vdW-DF2": [10.8, 11.2, 11.5], "r²SCAN+rVV10": [10.6, 11.1, 11.4], "optB88-vdW": [10.3, 10.8, 11.1], "RPBE": [10.5, 10.9, 11.3], "range": [0.5, 0.4, 0.4], "range_without_RPBE": [0.5, 0.4, 0.4]}}, "backward": {"rev-vdW-DF2_zero_point_change_to_the_top_eV": -0.01, "rev-vdW-DF2_prefactor_over_the_top_at_300_°C_per_s": "8.9e+12", "log10_rate_constant_per_s": {"rev-vdW-DF2": [5.5, 6.8, 7.8], "r²SCAN+rVV10": [4.5, 6.1, 7.1], "optB88-vdW": [6.1, 7.3, 8.2], "RPBE": [5.9, 7.2, 8.1], "range": [1.6, 1.2, 1.1], "range_without_RPBE": [1.6, 1.2, 1.1]}}}, "in_rev-vdW-DF2": {"apart": {"CH2CHC*": "C to 4 Ru; C to 1 Ru; C to 2 Ru", "CHCHC*": "C to 4 Ru; C to 2 Ru; C to 3 Ru", "H*": "H to 3 Ru"}, "along_the_path": {"before": {"eV_against_the_top_on_the_structures_mesh": -0.34, "parting_C4–H5_Å": 1.13, "bonded": "C to 4 Ru; C to 1 Ru; C to 2 Ru"}, "top": {"eV_against_the_top_on_the_structures_mesh": 0.0, "parting_C4–H5_Å": 1.57, "bonded": "C to 4 Ru; C to 1 Ru; C to 2 Ru; H to 1 Ru"}, "after": {"eV_against_the_top_on_the_structures_mesh": -0.58, "parting_C4–H5_Å": 2.79, "bonded": "C to 4 Ru; C to 1 Ru; C to 2 Ru; H to 2 Ru"}}, "at_the_top": {"bonds_to_the_slab_Å": {"C1–Ru(s)": [2.07, 2.11, 2.19, 2.28], "C2–Ru(s)": [2.23], "C4–Ru(s)": [2.09, 2.23], "H5–Ru(s)": [1.7]}, "own_bonds_Å": {"C1–C2": 1.44, "C2–H3": 1.1, "C2–C4": 1.45, "C4–H6": 1.1}, "bader_charge_e": -0.85, "bader_charges_e": {"C1": -0.57, "C2": -0.07, "H3": 0.06, "C4": -0.29, "H5": -0.04, "H6": 0.06}, "work_function_eV": {"clean": 5.2, "with_it": 4.73}, "d_band_centre_of_the_bonded_atoms_when_clean_eV": -1.38, "largest_move_of_a_slab_atom_Å": 0.12, "wavenumbers_cm-1": "906i 196 239 289 359 423 459 513 645 798 890 1017 1133 1156 1293 1714 2971 3009", "structure_Å": "C1 0.00 0.00 0.88; C2 0.77 0.74 1.84; H3 0.29 1.31 2.65; C4 2.19 0.89 1.65; H5 2.87 -0.53 1.61; H6 2.70 1.51 2.40; Ru(s) 1.12 -1.30 -0.28; Ru(s) 1.15 1.51 -0.22; Ru(s) -1.53 1.46 0.02; Ru(s) -1.50 -1.25 0.08; Ru(s) 3.37 0.11 0.12"}}, "run_times": ["a search for a fragment's poses with the learned potential PET-MAD (62 atoms): 229 s on 16 vCPUs (AMD EPYC).", "a search for a step's saddles with the learned potential PET-MAD (62 atoms): 304 s on 16 vCPUs (AMD EPYC).", "rev-vdW-DF2 search for a saddle and its ends in our DFT code, with the learned potential PET-MAD choosing the steps (62 atoms): 443 s on 16 vCPUs (AMD EPYC).", "rev-vdW-DF2 relaxation of a slab in our DFT code (56 atoms): 27 s on 16 vCPUs (AMD EPYC).", "rev-vdW-DF2 single point on a slab in our DFT code, with a search for lower electronic states, 3 runs (56 to 62 atoms): 19 to 227 s each on 16 vCPUs (AMD EPYC).", "r²SCAN+rVV10 single point on a slab in our DFT code, with a search for lower electronic states, 2 runs (56 to 62 atoms): 134 to 148 s each on 16 vCPUs (AMD EPYC).", "optB88-vdW single point on a slab in our DFT code, with a search for lower electronic states, 2 runs (56 to 62 atoms): 45 to 46 s each on 16 vCPUs (AMD EPYC).", "RPBE single point on a slab in our DFT code, with a search for lower electronic states, 2 runs (56 to 62 atoms): 27 to 65 s each on 16 vCPUs (AMD EPYC, Intel Xeon).", "searches for saddles and their ends with a learned potential, and not DFT (62 atoms): 12 s on one shared H100.", "rev-vdW-DF2 force constants of an adsorbate by finite differences in our DFT code (62 atoms): 638 s on 16 vCPUs (Intel Xeon)."]}